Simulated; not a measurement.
{"property": "binding of a point defect to a dislocation", "host": "GaAs", "host_structure": "zinc-blende", "dislocation": "Frank partial of vacancy type", "burgers_vector": "1/3⟨111⟩, 3.27 Å long", "line": "⟨110⟩", "fault_plane": "{111}", "core": "Ga core", "form": "a bonding that the learned potential proposed, split or spread over 8 Å", "defect": "Au in place of Ga", "series": ["Substitutes for Ga, and its vacancy, at the Frank partial of vacancy type (Ga core) in GaAs, by defect", "Au in place of Ga at the dislocations of GaAs, by dislocation"], "definition": "The defect's energy in the perfect crystal less that at its best place found at the core, each over the same cell without it, so that a positive value means attraction. The defect is defined by the atoms added and removed, and may take any shape. The main value has the Fermi level at the middle of each method's own gap, and on each side the charge that HSE06 makes stable there, among those found. The cores' own bands keep their filling.", "cell": "A periodic cell of 616 atoms, 16.0 Å long along the line, has two straight dislocations of opposite sign, joined by a ribbon of intrinsic stacking fault. Each lies 18 Å from the nearest other, and the cell was strained to cancel its mean stress, except along the line. The two cores are chemically unlike, and can carry opposite charges, which shifts each one's electrostatic potential. One dislocation takes the defect.", "method": "Plane-wave PAW DFT in our DFT code, at 0 K, with no vibrations or spin–orbit coupling. Every run has a cutoff of 330 eV (the middle of its fade, and below the program's default for many elements), with our DFT code's larger frozen core for As, and Gaussian smearing of 0.01 eV. r²SCAN relaxed the structures, at its own lattice. The values in HSE06 and a dielectric-dependent r²SCAN hybrid (8.6% exact exchange, which is 1/ε∞ in r²SCAN) are single points on those. Each supercell's energy follows our DFT code's search for lower electronic states, magnetic ones included. The reference is a perfect supercell of 576 atoms with the same length along the line. Forces are under 0.02 eV/Å, at the k-point (¼, ¼, ¼). Charged cells have Kumagai and Oba's correction, with r²SCAN's static permittivity (a mean of 13.7), and the two cells are aligned by the potential at the atoms farthest from the cores. A charge counts only where our own test finds its carriers bound to the defect, and not spread through the cell or along a core. A carrier that only a hybrid's own relaxation would trap is missed.", "search": "At the core the learned potential PET-MAD made 62 relaxations, from unlike sites and from random leaps. At each charge of the main search another learned potential relaxed 42 starts. DFT relaxed 20 structures: the lowest of those and some sites picked for their strain or bonding, and at other charges its own lowest and some with a bond opened. The perfect crystal was searched likewise, with 9 in DFT.", "known_errors": "This kind of calculation missed its small check against measurements. In Si, r²SCAN binds neutral O 44% and neutral B 90% more strongly than measured, and neutral Au 53% more weakly, though measurements average over sites. A weaker check of sites, mostly against images of nitride alloys, passed with 9 of 10: in eight cases in GaN, AlN and diamond (four from one experiment) r²SCAN puts the solute on the observed side of the core, as its size alone would, and in GaN it picks the dislocation that gathers more Al, but not the one that gathers more Mg. Binding energies in other hosts, and the charge levels, are unchecked. In 15 repeats, a cell with 1.8 times the atoms changed r²SCAN's binding by 0.025 eV (3%) on average, and by up to 0.08 eV (20%) for a charged dopant in GaAs. In 5, a longer line changed it by 0.016 eV (1%) on average. In 29 random cases, two searches from different seeds, one twice as wide and neither with exchanges of atoms, gave main values within 0.05 eV in 25. For a vacancy and an interstitial in SiC they differed by 0.6 and 0.7 eV (19 and 66%). In 6 cases the energy at some charge differed by over 0.1 eV, so the other charges and the levels are less sure. On 67 bindings in 14 semiconductors, r²SCAN in VASP differed by 0.024 eV (2%) on average, and at most by 0.18 eV (43%), for Cu in InP. That leaves out five in which VASP ended in another spin state, and those in which it gave no value. In 58 tests of r²SCAN, PBEsol and RPBE on small cells, these settings gave forces within 0.5% of those at 600 eV with the default cores.", "charge": {"at_the_core": 0, "in_the_perfect_crystal": -1}, "binding_energy_eV": {"r²SCAN": 1.73, "HSE06": 1.8, "dielectric-dependent r²SCAN hybrid": 1.79}, "agreement": "All find attraction. They span 0.07 eV, or 4% of their mean size.", "by_charge": {"+3": {"r²SCAN at the core": "not calculated", "r²SCAN in the perfect crystal": "leaves holes in a band"}, "+2": {"r²SCAN at the core": "leaves holes in a band", "r²SCAN in the perfect crystal": "4 As at 2.50 Å, 0.0 μB, and metastable, as freeing carriers to a band gains 0.08 eV"}, "+1": {"r²SCAN at the core": "not calculated", "r²SCAN in the perfect crystal": "4 As at 2.49–2.52 Å, 1.0 μB"}, "0": {"r²SCAN at the core": "2 As + 1 Ga at 2.42–2.60 Å, 0.0 μB", "r²SCAN in the perfect crystal": "4 As at 2.49–2.51 Å, 0.0 μB", "binding_eV": {"r²SCAN": 1.94, "HSE06": 2.12}}, "−1": {"r²SCAN at the core": "2 As + 2 Ga at 2.44–2.72 Å, 1.0 μB", "r²SCAN in the perfect crystal": "4 As at 2.49–2.51 Å, 1.0 μB", "binding_eV": {"r²SCAN": 1.42, "HSE06": 1.45}}, "−2": {"r²SCAN at the core": "2 Ga + 1 As at 2.39–2.56 Å, 0.0 μB", "r²SCAN in the perfect crystal": "4 As at 2.49 Å, 0.0 μB", "binding_eV": {"r²SCAN": 1.26, "HSE06": 1.16}}}, "charge_levels": {"about": "Transitions between the charges that count, in eV above the perfect crystal's valence edge, so with no shallow, hydrogen-like ones. HSE06 has only the charges that r²SCAN makes stable, or nearly so, in or near its gap, at the core or in the crystal. The core's are given only within the window in which the clean core stays neutral, as judged by the clean array's bands and by opening a bond to trap two carriers.", "r²SCAN": {"crystal's_gap": 0.96, "in_the_perfect_crystal": {"+1/0": 0.02, "0/−1": 0.27, "−1/−2": 0.57}, "window": [0.09, 0.85], "at_the_core": {"0/−2": 0.76}, "binding_eV_with_the_Fermi_level_at_the_window's_ends": [1.94, 1.26]}, "HSE06": {"crystal's_gap": 1.36, "in_the_perfect_crystal": {"+1/0": 0.02, "0/−1": 0.36, "−1/−2": 0.7}, "window": [0.1, 1.22], "at_the_core": {"0/−2": 1.01}, "binding_eV_with_the_Fermi_level_at_the_window's_ends": [2.12, 1.16]}}, "by_place": {"about": "r²SCAN's binding at each unlike place that it relaxed, with the charge 0 there and in the perfect crystal.", "columns": ["x from the core's middle (Å)", "y", "the clean site's volume (% over the crystal's)", "nearest atoms", "binding (eV)"], "rows": [[0.8, 0.0, 9.4, "2 As + 1 Ga at 2.42–2.60 Å", 1.94], [0.8, -0.1, 9.4, "2 As + 1 Ga at 2.42–2.60 Å", 1.91], [0.8, -0.1, 9.4, "2 As + 1 Ga at 2.42–2.59 Å", 1.87], [1.1, -0.1, 9.4, "2 Ga + 2 As at 2.43–2.68 Å", 0.9], [5.1, -1.3, 13.6, "4 As at 2.54–2.63 Å, with 2 μB, for 0 in the crystal", 0.56], [-6.7, 13.2, -0.2, "4 As at 2.49–2.50 Å", 0.05, "between the dislocations"], [-3.2, 3.2, -5.7, "4 As at 2.47–2.58 Å", 0.03]]}, "structures_in_r²SCAN": {"about": "Of the main states. Atoms are given in Å from the guest, with z along the line, and at the core y normal to {111}. The crystal's nearest neighbours are 2.45 Å apart. A Löwdin charge depends on its basis, and suits only a comparison of the two places.", "clean_core": {"period_ang": 8.02, "in_8.02_ang_of_line": {"rings_of_3_4_5_or_7_atoms": {"4": 2, "5": 7, "7": 6}, "atoms_without_their_four_usual_neighbours": {"As bonded to 5 Ga": 2, "Ga bonded to 3 As and 1 Ga": 6}}, "shortest_and_longest_bonds_ang": {"Ga–As": [2.38, 2.72], "Ga–Ga": [2.4, 2.47]}, "least_and_greatest_bond_angle_deg": [75, 157]}, "at_the_core": {"ang_from_the_core's_middle": 0.8, "side": "away from the extra half-plane (stretched)", "clean_site's_Voronoi_volume_percent_over_the_crystal's": 9.4, "clean_site's_neighbours": {"As": 3, "Ga": 1}, "electron's_potential_energy_at_the_clean_site_over_the_far_atoms'_eV": 0.0, "nearest_atoms": "2 As + 1 Ga at 2.42–2.60 Å", "ang_off_its_site": 0.9, "host_atoms_that_moved_over_0.3_bonds": 0, "Lowdin_charge_e": 0.56, "moment_added_to_the_cell_muB": 0.0, "atoms": ["Au 0.00 0.00 0.00", "As 1.16 1.90 0.94", "As -2.10 -0.63 -1.16", "Ga 0.95 -2.28 0.82", "Ga 0.00 -0.21 -3.14", "Ga -3.17 0.21 0.94", "As -1.93 -0.48 3.00", "Ga 2.36 2.51 -1.09", "Ga -0.87 3.19 1.64", "As 2.32 -2.73 -1.13", "As 0.99 1.99 -3.10", "As -1.11 -3.61 0.91", "Ga -2.25 -3.03 -1.14", "Ga 0.98 -2.41 -3.13", "As -3.13 2.59 0.90"]}, "in_the_perfect_crystal": {"nearest_atoms": "4 As at 2.49–2.51 Å", "ang_off_its_site": 0.02, "host_atoms_that_moved_over_0.3_bonds": 0, "Lowdin_charge_e": 0.67, "moment_added_to_the_cell_muB": 1.0, "guest's_Hirshfeld_moment_muB": 0.2, "charge_correction_eV": 0.06, "atoms": ["Au 0.00 0.00 0.00", "As 0.09 2.49 -0.02", "As -2.32 -0.92 -0.02", "As 1.16 -0.82 2.06", "As 1.14 -0.81 -2.08", "Ga -1.09 3.25 1.97", "Ga -3.43 -0.05 1.96", "Ga -1.10 3.26 -1.99", "Ga -3.44 -0.05 -1.99", "Ga 3.44 -0.01 -2.02", "Ga 1.16 -3.24 -2.02", "Ga 3.45 -0.02 2.02", "Ga 1.16 -3.25 2.02", "Ga 0.04 -0.03 4.04", "Ga 0.03 -0.02 -4.06", "Ga 2.35 3.32 -0.01", "Ga -2.35 -3.32 -0.01"]}}, "run_times": ["r²SCAN relaxation of the host alone in the dipole's cell, with a search for lower electronic states, in our DFT code (616 atoms): 56 s on one H200.", "a search of a defect's sites and shapes, with the learned potential PET-MAD, 2 runs (576 to 616 atoms): 164 to 189 s each on 16 vCPUs (Intel Xeon).", "r²SCAN relaxation of the defect in the dipole's cell, with a search for lower electronic states, in our DFT code, 20 runs (616 atoms): 71 to 352 s each on one H100.", "relaxations with a learned potential, and not DFT, 10 runs (576 to 616 atoms): 4 to 15 s each on one shared H100.", "r²SCAN relaxation of the host after the guest has left, in the dipole's cell, with a search for lower electronic states, in our DFT code, 3 runs (616 atoms): 59 to 74 s each on one H100.", "HSE06 single point of the defect in the dipole's cell, with a search for lower electronic states, in our DFT code, 3 runs (616 atoms): 130 to 143 s each on one H100.", "HSE06 single point of the host alone in the dipole's cell, with a search for lower electronic states, in our DFT code (616 atoms): 108 s on one H200.", "r²SCAN relaxation of carriers that the clean core traps, in the dipole's cell, with a search for lower electronic states, in our DFT code, 2 runs (616 atoms): 59 to 102 s each on one H200.", "HSE06 single point of carriers that the clean core traps, in the dipole's cell, with a search for lower electronic states, in our DFT code (616 atoms): 102 s on one H200.", "dielectric-dependent r²SCAN hybrid single point of the defect in the dipole's cell, with a search for lower electronic states, in our DFT code (616 atoms): 167 s on one H100.", "dielectric-dependent r²SCAN hybrid single point of the host alone in the dipole's cell, with a search for lower electronic states, in our DFT code (616 atoms): 134 s on one H200.", "r²SCAN relaxation of the host alone in the perfect supercell, with a search for lower electronic states, in our DFT code (576 atoms): 41 s on one H100.", "r²SCAN relaxation of the defect in the perfect supercell, with a search for lower electronic states, in our DFT code, 9 runs (576 atoms): 65 to 226 s each on one H100.", "HSE06 single point of the defect in the perfect supercell, with a search for lower electronic states, in our DFT code, 5 runs (576 atoms): 120 to 386 s each on one H100.", "HSE06 single point of the host alone in the perfect supercell, with a search for lower electronic states, in our DFT code (576 atoms): 87 s on one H200.", "dielectric-dependent r²SCAN hybrid single point of the defect in the perfect supercell, with a search for lower electronic states, in our DFT code (576 atoms): 200 s on one H100.", "dielectric-dependent r²SCAN hybrid single point of the host alone in the perfect supercell, with a search for lower electronic states, in our DFT code (576 atoms): 114 s on one H200."]}